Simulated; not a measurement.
{"formula": "Bi2Si3O9", "space_group": "P6_3/m", "property": "point defect", "of": {"defect": "interstitial O"}, "method": {"name": "r²SCAN supercell at one k-point, searched from several starting structures in PBEsol, corrected for its size, and set against HSE06's band edges", "program": "VASP 6.6.1, with our DFT code for the band edges and the permittivity, and pydefect 0.10.1 for the correction", "known_error": "This sort of defect wasn't checked systematically, but donors' levels deeper than 0.1 eV were 0.4 eV from measured ones on average, and anion vacancies' 0.6 eV, and localised holes were up to 0.8 eV too deep; formation energies were 0.5 eV off for Schottky and Frenkel pairs, nearly all in halides, and a like calculation of neutral oxygen vacancies was 0.8 eV off."}, "notes": ["Charges from 0 to −2 were calculated, in a supercell of 84 atoms whose images lie 9.5 Å apart. There, at one mean-value k-point, away from Γ, VASP relaxed eleven defect structures with PBEsol, and then, with r²SCAN, the best at each charge that the defect held. A relaxation stops, often at its first step in the second functional, once it is predicted to gain under 4 meV more in the first or 8 meV in the second, and that gain is counted. One that runs out of steps may have up to 50 meV left. The size correction (after Kumagai and Oba) uses a static permittivity of 7.3 to 11.1 by axis.", "Only its likeliest places were calculated, so a lower one may have been missed. Only the nearest neighbours are listed, so longer bonds may be left out. In such a compound of Bi, HSE06's gap may be too wide as well as too narrow, and the levels' depths err with it. The edges' error also passes into the formation energies of charged states, and of those with a shallow or localised carrier.", "The remaining notes are on the crystal's structure and ground state.", "With spin–orbit coupling a gap in r²SCAN is usually too narrow, so it needn't be nearer the real one than the gap without."], "caution": "Some of these results are doubtful; see the notes after them.", "structure": {"cell": {"a": 6.844, "c": 9.51}, "sites": [["Bi", "4f", "1/3", "2/3", 0.0252], ["Si", "6h", 0.2793, 0.0653, 0.25], ["O", "6h", 0.0565, 0.8102, 0.25], ["O", "12i", 0.0787, 0.6632, 0.6086]], "relaxed_in": "r²SCAN", "starting_structure": "a calculated one from the Materials Project"}, "values": {"host_band_gap_eV": 5.09, "stable_charges": [0, -1, -2], "further_charges_may_be_stable": true, "transition_levels": [{"charges": "0/-1", "above_valence_band_eV": null, "below_conduction_band_eV": null}, {"charges": "-1/-2", "above_valence_band_eV": 2.69, "below_conduction_band_eV": 2.4, "kind": "hole localised at the defect"}], "formation_energy_with_fermi_level_at_valence_band_top_eV": {"0": 3.45, "-1": 5.08, "-2": 7.77}, "formation_energy_with_fermi_level_in_mid_gap_eV": 2.54, "growth_for_these_energies": {"favours_the_defect": "most", "chemical_potentials_from_elements_at_0_K_eV": {"O": -1.1}, "in_equilibrium_with": ["O₂ gas at 1000 K and 1 bar"]}, "opposite_growth": {"chemical_potentials_from_elements_at_0_K_eV": {"O": -2.37}, "in_equilibrium_with": ["elemental Bi", "solid SiO₂ from the Materials Project", "solid Bi₄Si₃O₁₂ from the Materials Project"], "adds_to_formation_energy_eV": 1.27}, "unpaired_electrons": {"0": 0, "-1": 1, "-2": 0}, "capture_of_a_carrier": {"charge_before": -1, "captures": "electron", "zero_phonon_line_eV": 2.4, "relaxation_energy_eV": 1.85, "mean_phonon_energy_meV": 73, "huang_rhys_factor": null, "classical_barrier_to_nonradiative_capture_eV": 0.04, "emission_peak_if_radiative_eV": null, "emission_width_at_300_K_eV": null}}, "ground_state": {"method": "r²SCAN", "program": "our DFT code", "energy_above_hull_meV_per_atom": 3, "magnetic_order": "none"}, "notes_on_the_results": {"notes": ["Aligned by the mean electrostatic potential, HSE06's valence-band top lies 0.60 eV below r²SCAN's, and its conduction-band bottom 0.23 eV above r²SCAN's, whose gap is 4.26 eV with the supercell's settings. These values leave out spin–orbit coupling, which narrows the ground state's gap by 0.31 eV. Unless it is said below, a deep level stays put while those edges move, so its depth changes by that edge's shift.", "The level (0/−1) isn't settled, since if the localised hole comes out too deep, it comes out too near the valence band. The crossing (0/−2) doesn't depend on that, and lies 2.16 eV above the valence-band top. At the level (−1/−2) the hole is localised on a pair of O that were 2.27 Å apart. Its energy is taken from the orbital that it empties, in the distorted cell with that orbital filled, since r²SCAN would spread it out, and moves with the valence-band top from r²SCAN to HSE06.", "At a charge of −2, it has 3 Si at 1.83 Å. At a charge of 0, it has 2 Bi at 2.09 Å. At a charge of −1 the defect has the localised hole. It is shared by two O, which close from 2.27 to 2.04 Å and hold 60% and 32% of its orbital. A bond breaks between one O and one Si, which part from 1.83 to 2.79 Å.", "These energies put the crystal 3 meV per atom above its competing phases of other formulas, which is within the functional's error, so it is taken as level with them, which narrows the chemical potentials' range or fixes them. From its element at 0 K, whatever else that would form, it costs 1.10 eV less.", "At a charge of −1 the defect can capture an electron from the conduction-band bottom, which frees 2.40 eV. The atoms then move, by 6.2 amu^½ Å in mass-weighted distance, and give 1.85 eV to phonons, so the emission peaks at 0.55 eV. Of that relaxation, 0.43 eV is the correction for the cell's size, mostly for the ions' polarisation beyond it. The motion and its forces are only those within the cell. By the forces that set off that motion, the phonons' mean energy is 73 meV, and so the Huang–Rhys factor is 25. That makes the band 0.87 eV wide at half its height in the cold, and 0.92 eV at 300 K. The two states' parabolas cross 0.04 eV up, which is the classical barrier to capture without light. Any error in HSE06's gap passes into these energies. Stiff modes rule the phonons' mean energy, and far softer ones the atoms' motion, so that Huang–Rhys factor can't be trusted. By these energies so much of what the capture frees goes to phonons that it would hardly give light, so its peak and width are only for information. The electron is taken from its band's edge, though by this method it first traps itself in this crystal, by 0.46 eV, which would lower the zero-phonon line by as much. In our tests in GaN, this method's emission peaks were 0.15 to 0.9 eV too low.", "No run was made at a positive charge, since the search stops where PBEsol shows no level of the defect's own for more holes, so such a state isn't ruled out.", "By this method a hole also traps itself in the perfect crystal, by 0.31 eV, so no more than the rest of its depth binds it to the defect.", "These numbers aren't settled, and are only for information. Counted from the valence-band top, the runs put the level (0/−1) at 1.63 eV.", "O₂ is taken as no richer than at 1000 K and 1 bar, and all else is at 0 K. With the Fermi level less than 1.20 eV below the conduction-band bottom its energy is below zero, so it would form until it had pushed the Fermi level back.", "The remaining notes are on the crystal's structure and ground state.", "Without spin–orbit coupling, a wide gap in r²SCAN of an oxide of Bi is typically within about 10% of the measured edge of absorption."]}, "run_times": {"this_property": ["Our DFT code, r²SCAN single point (28 atoms, 48 k-points): 11 s on 4 vCPUs (AMD EPYC).", "Our DFT code, r²SCAN single point (28 atoms, 144 k-points): 8 s on 16 vCPUs (AMD EPYC).", "Our DFT code, HSE06 single point (28 atoms, 18 k-points): 41 s on 16 vCPUs (AMD EPYC).", "Our DFT code, r²SCAN single point with band energies (28 atoms, 75 k-points, bands at 4 k-points): 20 s on 4 vCPUs (AMD EPYC).", "Our DFT code, r²SCAN DFPT Γ-point phonons, permittivity and Born charges with their ground state (28 atoms, 48 k-points, further k-points of its own for the field's response): 85 s on 16 vCPUs (Intel Xeon).", "pydefect, finite-size charge corrections, 13 runs: 2 to 5 s each on 4 vCPUs, summing to 36 s.", "Its runs, timed or not, include those on the perfect crystal, and any on an element, but not those behind its hull of competing phases."]}}